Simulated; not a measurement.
{"formula": "ZrNi2B2", "space_group": "I4/mmm", "property": "optical response and colour of a metal", "method": {"name": "r²SCAN", "program": "dft", "known_error": "In our tests on 21 metals, its reflectance near 633 nm missed the measured one by 4 percentage points in the median, but by 19 to 28 in copper, TiN and AuAl₂, and in an earlier test by 38 in VN."}, "notes": ["The spectrum is that of independent particles, without local fields or spin–orbit coupling. The free electrons' damping isn't calculated, but taken as 0.1 eV. The transitions between bands are smeared by 0.1 eV, and their lifetimes, which would smooth peaks and dips, are left out.", "A reflectance is a flat surface's at normal incidence, and the colour is that of its mirror reflection in daylight. They and ε are means over polarisations. The film is free-standing and has that mean ε, and the sunlight is AM1.5G. The sphere is far smaller than the wavelength, and a value for a range is a mean over photon energy. The dip is the lowest clear local minimum from 390 to 750 nm, and its place is only rough.", "The lowest plasmon is taken as the first energy at which ε₁ rises through zero with an ε₂ under 2, or under 5 if that zero is sharp. The strongest peak of energy loss can lie far higher. Over 8 eV ε₁ often grazes zero, so the plasmon can be many eV wide, and another zero could have counted. Its energy hasn't been tested against measurement."], "values": {"unscreened_plasma_energy_of_free_electrons_eV": 4.87, "least_unscreened_plasma_energy_over_polarisations_eV": 3.87, "polarisation_of_plasmon_and_onset": "along c", "lowest_plasmon_eV": 10.24, "interband_onset_eV": null, "reflectance_percent": {"450 nm": 46, "550 nm": 54, "633 nm": 60, "650 nm": 61}, "permittivity_at_633_nm": {"ε1": -5.8, "ε2": 16}, "dip_in_reflectance": {"wavelength_nm": 400, "reflectance_percent": 40}, "interband_ε2": {"0.5 eV": 68, "0.75 eV": 62, "1 eV": 46, "1.25 eV": 29, "1.5 eV": 21, "2 eV": 16, "3 eV": 9.7, "5 eV": 8.6}, "plasmonic_quality_−ε1/ε2_at_633_nm": 0.35, "colour_CIELAB": {"L*": 79, "a*": 2, "b*": 9, "C*": 9}, "sunlight_absorbed_by_an_opaque_piece_percent": 37, "daylight_through_a_10_nm_film_percent": 31, "width_of_hyperbolic_range_eV": 0.0, "absorption_of_a_small_sphere_in_water_um2_per_um3": {"400 to 700 nm": 21, "700 to 1350 nm": 4.2}, "mean_interband_ε2_from_800_to_2500_nm": 45}, "structure": {"cell": {"a": 3.433, "c": 8.732}, "sites": [["Zr", "2a", 0, 0, 0], ["Ni", "4d", 0, 0.5, 0.25], ["B", "4e", 0, 0, 0.3976]], "relaxed_in": "r²SCAN", "starting_structure": "a calculated one from the Alexandria database"}, "ground_state": {"method": "r²SCAN", "program": "dft", "energy_above_hull_meV_per_atom": 29, "magnetic_order": "none"}, "notes_on_the_results": {"notes": ["The free electrons' plasma energy is 4.87 eV (3.9 across c and 6.4 along c). The plasmon is given for light polarised along c, where the crystal conducts best. That polarisation's ε₁ first rises through zero at 2.88 eV, but with an ε₂ of 7.3 that is too damped to count as a plasmon. The lowest zero that is sharp, or has little loss, is the plasmon at 10.24 eV.", "For light polarised along c, the ε₂ of the transitions between bands is already over 1 at 0.3 eV, the lowest energy that is looked at, so no onset is given. A clear window, in which it stays under 1 just above the plasmon, is looked for only where the plasmon lies under 5 eV.", "At 633 nm, depending on the polarisation, it reflects 58% across c and 64% along c, a contrast of 5 points by the unrounded values.", "The absorption of a small sphere of it in water has no strong, clear peak between 0.5 and 5 eV, but rises to 44 μm² per μm³ by 5 eV. The sphere's plasmon needs ε₁ near −3.5 and a small ε₂.", "From 3.80 eV to 4.24 eV, ε₁ is negative for one polarisation and positive for another, and that is the widest of several such stretches. But to count as hyperbolic it has to be larger in size than ε₂ in both, and no such range is 0.05 eV wide. Within that stretch it comes nearest at 4.07 eV, where ε is −0.95 + 8.8i across c and 0.85 + 7.6i along c."]}, "run_times": {"this_property": ["r²SCAN single point with independent-particle optics (5 atoms, 1,125 k-points, 61 bands, k·p interpolation between the k-points): 43 s on 4 vCPUs (AMD EPYC)."]}}